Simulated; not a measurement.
{"formula": "Ba2Ca2BiPO", "space_group": "I4mm", "property": "phonon spectrum", "method": {"name": "harmonic phonons by finite displacements in r²SCAN+rVV10", "program": "The DFT code for the forces and phonopy 4.13 for the interpolation, with our own scripts for the force constants and sums", "known_error": "In our tests of r²SCAN on insulators without moments, the highest optical frequency at Γ, without any longitudinal shift, was typically 1.3% from the measured one (91 crystals) and the entropy at 298 K 1.2% (62), with nine in ten within about 6 and 4%, but one soft polar mode was 30% too low."}, "notes": ["The force constants are from frozen waves at 4 distinct wavevectors, on a superlattice that is at least 9 Å across.", "The LO–TO splitting is from Born charges and ε∞ found by perturbation theory with r²SCAN.", "The optical frequencies at Γ are without the shift of the longitudinal modes.", "On a superlattice under 10 Å across the displacements may be off by 5% or more, since it has few of the long waves on which they rest.", "The sums over the modes are given whether or not the crystal survives to each temperature, and leave out anharmonicity and thermal expansion.", "An instability between the calculated wavevectors could be missed, as could a weak one to a uniform strain.", "The Debye temperature is that of a Debye spectrum with the same mean frequency, and can lie far from the usual one, which rests on the sound waves.", "The dispersion's lines are in the reciprocal axes of the conventional cell, and run from Γ up to the wave that doubles the primitive cell. A point with * is interpolated, which is least sure for the lowest branches, and can make a real mode imaginary. At ζ = 0 the longitudinal modes have their shift for that direction. On a superlattice under 10 Å across, a low mode with * can be off by half or more, as one was in our test of HfVGe.", "Wavevectors q are in the reciprocal axes of the conventional cell.", "The vibrations are calculated without spin–orbit coupling, which can shift them with such heavy atoms.", "The remaining notes are on the crystal's structure and ground state.", "The ground state's two gaps alone don't show whether spin–orbit coupling has inverted the bands.", "Without spin–orbit coupling, the gap in r²SCAN+rVV10 of a compound of Pb, Bi or Po can be far wider than the real one, as it is in PbTe and Bi₂Te₃.", "With spin–orbit coupling a gap in r²SCAN+rVV10 is usually too narrow, unless the bands are inverted, so it needn't be nearer the real one than the gap without."], "structure": {"cell": {"a": 4.769, "c": 17.398}, "sites": [["Ba", "2a", 0, 0, 0], ["Ba", "2a", 0, 0, 0.3401], ["Ca", "4b", 0, 0.5, 0.1563], ["Bi", "2a", 0, 0, 0.7905], ["P", "2a", 0, 0, 0.5407], ["O", "2a", 0, 0, 0.1526]], "relaxed_in": "r²SCAN+rVV10", "starting_structure": "a calculated one from the Open Quantum Materials Database"}, "values": {"has_imaginary_modes": false, "highest_frequency_cm-1": 380, "optical_frequencies_at_gamma_cm-1": [58, 58, 67, 97, 98, 98, 109, 109, 148, 158, 158, 170, 196, 235, 235, 293, 293, 308], "highest_longitudinal_frequency_at_gamma_cm-1": 355, "frequencies_at_zone_boundary_cm-1": {"q = (0, 0, 1)": [30, 30, 49, 49, 58, 75, 92, 102, 102, 107, 107, 148, 158, 158, 175, 212, 235, 235, 294, 294, 352], "q = (1/2, 0, 1/2)": [42, 58, 63, 77, 79, 83, 87, 96, 116, 155, 159, 165, 178, 180, 189, 193, 194, 257, 274, 292, 380], "q = (1/2, 1/2, 0)": [57, 58, 58, 70, 72, 74, 91, 101, 110, 114, 147, 167, 167, 171, 178, 178, 251, 260, 308, 361, 362]}, "dispersion_cm-1": {"(ζ, 0, 0)": {"ζ = 0": [0, 0, 0, 58, 60, 67, 97, 98, 102, 109, 111, 148, 158, 170, 196, 201, 235, 236, 293, 308, 334], "ζ = 1/4*": [41, 47, 48, 62, 64, 83, 87, 100, 114, 128, 135, 155, 165, 167, 189, 208, 222, 243, 291, 293, 360], "ζ = 1/2*": [42, 58, 64, 75, 77, 86, 87, 94, 117, 155, 159, 164, 179, 180, 189, 193, 194, 257, 274, 292, 380], "ζ = 3/4*": [39, 52, 54, 57, 72, 84, 88, 99, 109, 127, 135, 156, 165, 169, 188, 199, 223, 243, 293, 302, 352], "ζ = 1": [30, 30, 49, 49, 58, 75, 92, 102, 102, 107, 107, 148, 158, 158, 175, 212, 235, 235, 294, 294, 352]}, "(ζ, ζ, 0)": {"ζ = 0": [0, 0, 0, 58, 60, 67, 97, 98, 102, 109, 111, 148, 158, 170, 196, 201, 235, 236, 293, 308, 334], "ζ = 1/8*": [28, 30, 50, 54, 62, 77, 90, 101, 110, 110, 132, 152, 163, 168, 191, 203, 224, 244, 299, 302, 344], "ζ = 1/4*": [47, 49, 52, 68, 75, 86, 89, 104, 108, 112, 160, 161, 168, 177, 185, 195, 212, 264, 281, 326, 357], "ζ = 3/8*": [52, 56, 61, 72, 72, 78, 98, 101, 111, 111, 155, 165, 166, 175, 179, 182, 240, 263, 295, 350, 362], "ζ = 1/2": [57, 58, 58, 70, 72, 74, 91, 101, 110, 114, 147, 167, 167, 171, 178, 178, 251, 260, 308, 361, 362]}, "(0, 0, ζ)": {"ζ = 0": [0, 0, 0, 58, 58, 80, 98, 98, 104, 109, 109, 148, 158, 158, 174, 217, 235, 235, 293, 293, 355], "ζ = 1/4*": [10, 10, 19, 57, 57, 80, 98, 98, 102, 109, 109, 148, 158, 158, 174, 216, 235, 235, 293, 293, 355], "ζ = 1/2*": [19, 19, 36, 54, 54, 80, 98, 100, 100, 108, 108, 148, 158, 158, 175, 214, 235, 235, 293, 293, 354], "ζ = 3/4*": [26, 26, 51, 51, 51, 78, 94, 101, 101, 107, 107, 148, 158, 158, 175, 212, 235, 235, 294, 294, 353], "ζ = 1": [30, 30, 49, 49, 58, 75, 92, 102, 102, 107, 107, 148, 158, 158, 175, 212, 235, 235, 294, 294, 352]}}, "density_of_states": {"bin_width_cm-1": 20, "percent_of_modes": [0, 2, 11, 12, 10, 11, 2, 6, 13, 8, 4, 2, 3, 4, 4, 2, 1, 2, 3]}, "mean_frequency_cm-1": 156, "mean_frequency_by_element_cm-1": {"Ba": 82, "Ca": 185, "Bi": 77, "P": 177, "O": 300}, "debye_temperature_of_the_mean_frequency_K": 299, "widest_gap_cm-1": 0, "zero_point_energy_meV_per_atom": 29.0, "vibrational_free_energy_meV_per_atom": {"50 K": 28, "100 K": 23, "200 K": 0, "298 K": -33, "600 K": -179, "1000 K": -432}, "vibrational_entropy_J_per_K_mol_atoms": {"50 K": 5.5, "100 K": 14.5, "200 K": 28.1, "298 K": 37.2, "600 K": 54.1, "1000 K": 66.7}, "isochoric_heat_capacity_J_per_K_mol_atoms": {"50 K": 9.3, "100 K": 16.7, "200 K": 22.0, "298 K": 23.5, "600 K": 24.6, "1000 K": 24.8}, "isochoric_specific_heat_at_298_K_J_per_g_K": 0.269, "mean_on_site_force_constant_N_per_m": {"Ba": 65, "Ca": 90, "Bi": 82, "P": 60, "O": 89}, "rms_displacement_along_one_axis_at_298_K_Å": {"Ba": 0.111, "Ca": 0.097, "Bi": 0.092, "P": 0.101, "O": 0.098}, "rms_displacement_along_one_axis_at_0_K_Å": {"Ba": 0.042, "Ca": 0.051, "Bi": 0.034, "P": 0.057, "O": 0.063}, "rms_displacement_by_axis_at_298_K_Å": {"Ba": {"c": 0.119, "perpendicular to c": 0.107}, "Ca": {"c": 0.105, "perpendicular to c": 0.093}, "Bi": {"c": 0.093, "perpendicular to c": 0.091}, "P": {"c": 0.101, "perpendicular to c": 0.1}, "O": {"c": 0.117, "perpendicular to c": 0.087}}}, "ground_state": {"method": "r²SCAN+rVV10", "program": "dft", "energy_above_hull_meV_per_atom": 21, "magnetic_order": "none"}, "notes_on_the_results": {"notes": ["The zone's boundary is listed only where a wave doubles the cell. The softest mode there has 47% of its kinetic energy on Bi, 33% on Ba and 13% on Ca, and moves the atoms mostly perpendicular to c. Bi moves furthest.", "The spectrum has no gap wider than 6 cm⁻¹."]}, "run_times": {"this_property": ["r²SCAN+rVV10 single point (7 atoms, 288 k-points): 29 s on 4 vCPUs (Intel Xeon).", "r²SCAN+rVV10 single point, 39 runs: from 15 s (7 atoms, 288 k-points) to 65 s (14 atoms, 144 k-points) on 16 vCPUs, summing to 24 min.", "r²SCAN DFPT permittivity and Born charges with their ground state (7 atoms, 243 k-points, further k-points of its own for the field's response): 54 s on 16 vCPUs (Intel Xeon).", "phonopy, phonon spectrum and thermal properties from given force constants (7 atoms): 2 s on 4 vCPUs (Intel Xeon).", "phonopy, phonon density of states from given force constants (7 atoms): 2 s on 4 vCPUs (Intel Xeon).", "phonopy, phonon dispersion from given force constants (7 atoms): 1 s on 4 vCPUs (Intel Xeon).", "Together these used 6.7 vCPU-hours."]}}